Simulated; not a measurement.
{"formula": "K4Eu2UGe4O16", "space_group": "P-1", "property": "effective masses", "method": {"name": "r²SCAN without spin–orbit coupling or phonons, as the bare bands' conductivity masses, averaged over each edge's carriers at 300 K", "program": "The DFT code and BoltzTraP2 26.3.1"}, "notes": ["A carrier's mass is the harmonic mean over directions.", "The distance to the next band is the least at one k-point, among the states within 0.1 eV of the edge.", "A density-of-states mass is that of one band with both spins which would hold as many carriers.", "The moments are held in their order, which a real crystal may have lost at 300 K. Another order, even of nearly the same energy, can halve or double a heavy mass.", "Values are capped at 50 mₑ. A heavier mass is only rough, and the interpolation's noise can make it far too light.", "In reality an actinide's 5f bands are much changed by spin–orbit coupling and by correlation, which are left out, so the figures for any edge that is made of them are only a rough guide.", "Coordinates of k are in the reciprocal axes of the conventional cell.", "The remaining notes are on the crystal's structure and ground state.", "r²SCAN puts Eu's filled 4f levels too high, which narrows the gap of a compound of divalent Eu or closes it, and its volume can be 5% too small. It also binds trivalent Eu too weakly, by about 0.6 eV for each Eu atom beyond its usual error, in our test against measurement.", "Beside the open 4f shell of trivalent Ce, Eu or Yb, the gap in r²SCAN usually opens at the 4f levels, and was 4 to 8 times too narrow in our tests on five oxides.", "r²SCAN can choose the wrong magnetic order, or give one to a crystal that really has none."], "caution": "Some of these results are doubtful; see the notes after them.", "values": {"electron_mass_mₑ": "over 50", "electron_masses_by_direction_mₑ": {"at 19° from b": 38, "at 16° from [110]": "over 50", "normal to the ab plane": "over 50"}, "electron_density_of_states_mass_mₑ": 14, "effective_density_of_conduction_states_at_300_K_per_cm3": 1.4e+21, "conduction_bottom_at": "near k = (0.15, 0.18, −0.57)", "distance_to_the_next_conduction_band_of_its_spin_eV": 0.0, "distance_to_the_conduction_bottom_of_the_other_spin_eV": 1.24, "hole_mass_mₑ": 16, "hole_masses_by_direction_mₑ": {"at 17° from b": 6.4, "at 18° from [110]": 37, "normal to the ab plane": "over 50"}, "hole_density_of_states_mass_mₑ": 7.1, "effective_density_of_valence_states_at_300_K_per_cm3": 4.8e+20, "valence_top_at": "Γ", "distance_to_the_next_valence_band_of_its_spin_eV": 0.02, "distance_to_the_valence_top_of_the_other_spin_eV": 0.49}, "structure": {"cell": {"a": 6.982, "b": 6.979, "c": 9.936, "alpha": 94.41, "beta": 98.78, "gamma": 110.88}, "sites": [["K", "2i", 0.3325, 0.6917, 0.0348], ["K", "2i", 0.4609, 0.7425, 0.3984], ["Eu", "2i", 0.0216, 0.7724, 0.5997], ["U", "1a", 0, 0, 0], ["Ge", "2i", 0.1245, 0.33, 0.7353], ["Ge", "2i", 0.4645, 0.2605, 0.2639], ["O", "2i", 0.0237, 0.5657, 0.3699], ["O", "2i", 0.0425, 0.2773, 0.8908], ["O", "2i", 0.0697, 0.8604, 0.8585], ["O", "2i", 0.1187, 0.1267, 0.6201], ["O", "2i", 0.3106, 0.3148, 0.3697], ["O", "2i", 0.3314, 0.1096, 0.1032], ["O", "2i", 0.3731, 0.8465, 0.649], ["O", "2i", 0.3928, 0.498, 0.7931]], "relaxed_in": "r²SCAN", "starting_structure": "a measured one from the Crystallography Open Database"}, "ground_state": {"method": "r²SCAN", "program": "dft", "energy_above_hull_meV_per_atom": 0, "magnetic_order": "ferromagnetic", "kind_of_order_is_decided_in_this_method": false}, "notes_on_the_results": {"notes": ["The conduction band comes within 0.02 eV of its bottom at Γ too.", "Electrons, whose edge lies at a point near k = (0.15, 0.18, −0.57): 37.5 mₑ at 19° from b, 62 at 16° from [110] and 1100 normal to the ab plane, with a harmonic mean of 69. Their band comes within 0.02 eV of that edge at Γ, where the gap counts as direct. Their density-of-states mass, that of one band with both spins which would hold as many carriers as all their valleys do, is 14.4 mₑ. At the edge's own wavevector, the next band of its spin lies 0.05 eV higher. Among the states within 0.1 eV of the edge, that vertical distance falls to zero. The other spin's edge lies about 1.24 eV higher.", "Holes, whose edge lies at Γ: 6.37 mₑ at 17° from b, 37.1 at 18° from [110] and 410 normal to the ab plane, with a harmonic mean of 16.1. Their density-of-states mass, that of one band with both spins which would hold as many carriers as all their valleys do, is 7.11 mₑ. At the edge's own wavevector, the next band of its spin lies 0.10 eV lower. Among the states within 0.1 eV of the edge, that vertical distance falls to about 0.02 eV. The other spin's edge lies about 0.49 eV lower.", "The gap of these bands, 0.69 eV, is well under HSE06's, 3.59, so their edges may be other states than the real ones, or have other shapes.", "A check of the slopes at some points suggests that the interpolation makes the electrons about 9% too heavy.", "The remaining notes are on the crystal's structure and ground state.", "Its Eu has a moment of about 6 μB, which marks it as trivalent, or nearly so. The real trivalent ion has no moment in its ground state, since its orbital moment, which is left out here, cancels its spin. r²SCAN also puts its one empty majority-spin 4f level at or just above the Fermi level, which closes any real gap or makes it far too narrow.", "The magnetic order is undecided, since the lowest states are too close to rank with confidence."], "on_the_method": {"known_error": "We have no test on magnets or on bands as narrow as its electrons' and holes', whose masses depend strongly on the functional, and whose real carriers often hop as small polarons."}}, "run_times": {"this_property": ["r²SCAN single point with band energies, 5 runs (27 atoms, 112 k-points, spin-polarised): from 5.0 min (bands at 2 k-points) to 9.4 min (bands at 320 k-points) on 16 vCPUs (AMD EPYC), summing to 37 min.", "BoltzTraP2, band interpolation and Boltzmann transport (27 atoms, 10 bands, 175 irreducible k-points): 4 s on 4 vCPUs (Intel Xeon).", "Together these used 9.9 vCPU-hours."]}}